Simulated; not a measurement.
{"formula": "Sc2SeBr2", "space_group": "R-3m", "property": "Bader charges", "method": {"name": "r²SCAN+rVV10, with Bader's analysis of the density", "program": "our DFT code", "known_error": "In our tests on over 100 crystals, our DFT code's and VASP's mean charges of an element differed by 0.01 e in the median, and by about 0.3 e at most, in perchlorates, where our DFT code's match a calculation with all the electrons."}, "notes": ["A Bader charge is not an oxidation state: in a salt it's usually smaller, and in an alloy it also counts how the atoms share the space.", "Our own script averages the atoms' charges, and gives any maximum of the density on a bond between two like atoms of a non-metal or metalloid to those atoms.", "Electrons between the atoms, as in an electride, count as an atom's unless the density has a maximum there."], "values": {"mean_charges_e": {"Sc": 1.6, "Se": -1.69, "Br": -0.75}, "mean_basin_volumes_Å3": {"Sc": 11.5, "Se": 28.1, "Br": 34.6}}, "structure": {"cell": {"a": 3.84, "c": 28.24}, "sites": [["Sc", "6c", 0, 0, 0.3844], ["Se", "3a", 0, 0, 0], ["Br", "6c", 0, 0, 0.2227]], "relaxed_in": "r²SCAN+rVV10", "starting_structure": "a calculated one from the Alexandria database"}, "ground_state": {"method": "r²SCAN+rVV10", "program": "our DFT code", "energy_above_hull_meV_per_atom": 0, "magnetic_order": "none"}, "run_times": {"this_property": ["Our DFT code, r²SCAN+rVV10 single point with Bader charges (5 atoms, 784 k-points): 18 s on 4 vCPUs (Intel Xeon)."]}}